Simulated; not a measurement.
{"material": "amorphous SiO₂/largely crystalline HfO₂ with an oxide layer of 75% Th and 25% Mo", "family": "dipole layers between amorphous silica and largely crystalline hafnia", "design": {"dopant": "Mo", "codopant": "Th", "share": 75}, "added_cations_1e14_per_cm2": {"Mo": 1.81, "Th": 5.44}, "method": "Learned potentials made this structure. NEP89 quenched the two films, and PET-MAD relaxed them, and then, with every mass set to 25 u, melted the middle of the stack at 5000 K, held it at 3200 K for 4.5 ps, cooled it to 1400 K in 9 ps and then to 100 K, and relaxed it. r²SCAN at 500 eV (PAW, Γ point, dipole correction) then relaxed it for up to 12 steps, towards 0.12 eV/Å. Atoms tagged 0 stayed where the potentials put them, and those tagged 2 moved as one body. The undoped stacks' and crystalline oxides' values were calculated beforehand in the DFT code, with the same PAW files. A threshold shift is the vacuum step of a blank, which is the same stack with a layer of HfO₂, less this stack's.", "check_against_measurements": "This method missed its check: for six elements, differences between mean shifts were 0.32 V off, where 0.25 was allowed and predicting no change gives 0.44. That supports a large change's direction, and not its size. The other quantities are unchecked. No measured shift was compared for Mo. No measured shift was compared for Th.", "limits": "There is no silicon channel, gate metal or fixed charge, and the layer was put at the interface by hand. The potentials have no explicit long-range electrostatics. PET-MAD's energies favour large dipoles more than r²SCAN's do, so it probably exaggerates differences between layers. The slab's free faces can set its gap. The melt's height is fixed by an assumed volume for each oxide, which the added thickness mostly repeats.", "note": "This is one small glass. Its step scatters from glass to glass by 0.6 to 1.2 V, depending on the layer, so only the mean of many is a prediction. A state's shares are as the DFT code divides it among the atoms, and another division would give other shares.", "zero_of_the_shifts": "The blank only adds HfO₂ to HfO₂, which should shift nothing, yet its vacuum step lies 0.26 ± 0.05 V from that of the stack with no layer, for an unknown cause. So the zero of these shifts is unsure by about that much, and those from the blank were mostly more negative than the measured ones.", "threshold_shift_of_all_cells_V": {"mean": -0.302, "standard_error": 0.068, "cells": 125, "mean_from_the_stack_with_no_layer": -0.033}, "r2SCAN": {"vacuum_step_hafnia_less_silica_eV": -1.718, "slab_gap_eV": 2.929, "highest_filled_state_shares": {"O": 0.93, "Si": 0.0, "Hf": 0.02, "Mo": 0.0, "Th": 0.04}, "lowest_empty_state_shares": {"O": 0.37, "Si": 0.01, "Hf": 0.01, "Mo": 0.58, "Th": 0.02}, "threshold_shift_V": -0.226, "largest_force_left_eV_per_angstrom": 0.105, "dopants": {"Mo": {"effective_coordination_number": 4.21, "oxygen_bond_angstrom": 1.81, "share_of_its_oxygens_on_Si": 0.22, "share_of_its_oxygens_on_Hf": 0.56}, "Th": {"effective_coordination_number": 5.88, "oxygen_bond_angstrom": 2.349, "share_of_its_oxygens_on_Si": 0.25, "share_of_its_oxygens_on_Hf": 0.54}}, "Si_O_Si_bridges": 44, "oxygens_on_one_Si": 8, "O_O_bonds": 0}, "structure_from_the_learned_potentials": {"cell_angstrom": [10.5, 10.5, 30.0], "elements": "O O O O O Si Si O Si Si Si Si O O O O O O Si O O O Si O Si Si O Si Si O O O O O O Si O O O O Si O O O O Si Si Si O O O Si Si Si O O O O O O O Si O O O Si O O Si Si O O Hf Hf O Hf Hf O Hf O O O O O Hf O O O O Hf O O Hf Hf Hf Hf Hf O Hf O O Hf Hf O O O O O O O O Hf O O Hf O Hf O O O O O Hf O O Hf O O O O O Hf O O O O Hf O Hf O O O Hf O O O O Mo O O O O Th O Mo O O O O Th Th O Th O O O Th O O Th", "tags": "11100010101011010011110001001100010111001110101101010011110111000111000021212112221112111112212111112221211122222222222121111112212221112112122211111111111111111111111111", "positions_angstrom": [[7.864, 0.455, 10.122], [1.4, 7.708, 9.824], [10.484, 7.985, 12.374], [3.056, 2.138, 5.222], [9.836, 2.84, 7.515], [6.588, 8.017, 8.472], [9.541, 6.626, 12.169], [6.633, 6.939, 7.267], [2.847, 8.218, 9.294], [5.746, 5.693, 6.779], [5.275, 3.777, 11.146], [9.728, 3.36, 5.96], [9.806, 9.242, 10.086], [5.298, 3.063, 12.596], [7.892, 8.933, 8.317], [0.939, 2.967, 15.01], [4.562, 0.267, 6.389], [6.863, 2.815, 7.455], [6.586, 6.639, 11.384], [9.478, 1.929, 11.657], [7.013, 1.264, 12.48], [6.558, 7.36, 9.941], [1.737, 2.535, 6.056], [1.404, 1.349, 7.132], [3.181, 6.99, 6.635], [0.72, 6.227, 9.925], [0.522, 5.616, 8.464], [4.098, 9.515, 7.256], [10.209, 9.406, 11.655], [2.997, 7.072, 12.861], [2.936, 9.624, 8.408], [5.341, 8.984, 8.145], [10.031, 4.957, 6.086], [0.856, 0.074, 11.709], [1.696, 6.51, 6.234], [0.505, 1.588, 11.179], [3.811, 8.29, 10.575], [3.73, 4.16, 10.911], [3.284, 7.019, 8.27], [5.412, 4.876, 8.141], [6.152, 2.061, 13.569], [0.592, 1.626, 9.585], [6.251, 5.067, 11.207], [1.871, 3.975, 6.824], [1.531, 2.713, 11.626], [6.883, 3.196, 5.86], [2.33, 4.117, 11.687], [2.397, 2.852, 14.308], [3.531, 8.483, 6.133], [3.464, 3.037, 15.532], [0.426, 2.668, 5.1], [4.049, 8.046, 12.157], [5.512, 3.273, 8.255], [0.095, 1.511, 8.087], [9.759, 6.261, 10.601], [7.949, 6.86, 12.214], [1.532, 5.297, 10.967], [10.083, 5.65, 13.322], [6.562, 4.777, 5.73], [4.164, 9.522, 12.839], [8.885, 10.001, 12.38], [8.741, 10.001, 9.128], [9.449, 0.382, 7.99], [4.343, 6.039, 6.055], [8.344, 2.953, 5.252], [8.267, 0.816, 11.66], [5.649, 2.89, 9.829], [5.485, 7.294, 12.383], [0.892, 5.282, 6.926], [4.426, 1.811, 6.013], [4.299, 2.592, 7.436], [5.72, 2.302, 5.165], [7.29, 1.924, 24.47], [0.412, 3.065, 20.748], [2.037, 0.78, 24.89], [0.349, 8.411, 20.8], [3.79, 1.931, 24.47], [5.509, 9.666, 21.164], [8.719, 0.486, 18.635], [2.034, 6.034, 24.898], [0.287, 3.184, 22.891], [9.037, 8.474, 24.839], [1.658, 8.257, 16.843], [7.407, 5.868, 15.034], [3.877, 3.074, 20.63], [5.542, 0.78, 24.893], [3.578, 9.931, 19.23], [5.543, 4.536, 16.861], [10.264, 1.463, 19.71], [7.097, 3.126, 20.816], [7.567, 1.536, 17.476], [0.285, 5.709, 23.083], [3.785, 7.184, 24.467], [1.731, 0.498, 19.284], [9.038, 9.842, 23.361], [4.045, 8.863, 17.247], [7.195, 8.309, 20.714], [7.295, 4.218, 19.168], [9.087, 5.326, 18.996], [1.805, 1.796, 17.839], [9.035, 6.032, 24.9], [0.287, 1.927, 24.47], [5.539, 9.845, 23.364], [9.489, 7.146, 17.75], [5.537, 6.036, 24.897], [1.94, 9.717, 21.211], [7.316, 9.568, 19.162], [4.724, 2.192, 18.809], [7.29, 0.459, 23.072], [5.537, 3.222, 24.844], [9.038, 3.219, 24.853], [2.037, 9.848, 23.361], [2.034, 8.475, 24.833], [0.286, 8.435, 22.88], [7.288, 7.181, 24.47], [0.286, 0.462, 23.075], [9.037, 4.591, 23.378], [7.297, 3.182, 22.891], [5.534, 8.476, 24.839], [4.105, 8.422, 15.249], [3.788, 8.436, 22.881], [5.378, 7.252, 20.631], [1.978, 5.856, 19.832], [10.048, 7.994, 15.242], [2.179, 1.913, 20.677], [5.674, 0.471, 19.544], [9.51, 10.031, 16.973], [7.292, 8.431, 22.883], [3.786, 5.708, 23.084], [5.428, 7.347, 17.249], [3.791, 0.462, 23.077], [5.537, 4.596, 23.375], [2.039, 3.221, 24.845], [5.45, 4.419, 21.143], [9.087, 4.072, 21.06], [0.529, 5.416, 15.914], [0.286, 7.183, 24.467], [5.376, 1.85, 21.143], [3.706, 8.422, 20.714], [9.036, 0.775, 24.891], [7.727, 6.697, 19.696], [7.289, 5.708, 23.083], [2.034, 4.594, 23.374], [3.789, 3.184, 22.888], [2.686, 1.373, 13.674], [7.03, 2.898, 14.656], [9.04, 9.216, 21.231], [3.284, 10.234, 14.365], [0.052, 6.605, 19.976], [5.249, 1.072, 14.479], [0.575, 4.316, 19.13], [2.564, 4.183, 13.306], [1.843, 3.863, 16.993], [2.15, 7.193, 21.264], [10.338, 8.431, 16.905], [3.309, 7.278, 18.964], [5.381, 10.329, 17.537], [7.547, 1.367, 20.083], [3.266, 0.09, 16.115], [5.273, 6.18, 15.271], [1.59, 6.843, 14.587], [3.132, 5.759, 15.857], [5.582, 2.12, 16.601], [9.089, 4.358, 17.263], [2.052, 4.395, 21.28], [1.812, 9.362, 14.187], [9.006, 4.428, 15.125], [0.414, 9.429, 19.032], [3.408, 4.518, 19.08], [5.519, 5.714, 18.889]]}, "structure_after_r2SCAN": {"cell_angstrom": [10.5, 10.5, 30.0], "elements": "O O O O O Si Si O Si Si Si Si O O O O O O Si O O O Si O Si Si O Si Si O O O O O O Si O O O O Si O O O O Si Si Si O O O Si Si Si O O O O O O O Si O O O Si O O Si Si O O Hf Hf O Hf Hf O Hf O O O O O Hf O O O O Hf O O Hf Hf Hf Hf Hf O Hf O O Hf Hf O O O O O O O O Hf O O Hf O Hf O O O O O Hf O O Hf O O O O O Hf O O O O Hf O Hf O O O Hf O O O O Mo O O O O Th O Mo O O O O Th Th O Th O O O Th O O Th", "tags": "11100010101011010011110001001100010111001110101101010011110111000111000021212112221112111112212111112221211122222222222121111112212221112112122211111111111111111111111111", "positions_angstrom": [[7.771, 0.509, 10.127], [1.281, 7.818, 9.67], [10.436, 8.151, 12.35], [3.056, 2.138, 5.222], [9.836, 2.84, 7.515], [6.588, 8.017, 8.472], [9.448, 6.82, 12.112], [6.633, 6.939, 7.267], [2.793, 8.23, 9.273], [5.746, 5.693, 6.779], [5.199, 3.887, 11.13], [9.728, 3.36, 5.96], [9.75, 9.363, 10.135], [5.153, 3.135, 12.548], [7.892, 8.933, 8.317], [0.824, 3.361, 15.029], [4.562, 0.267, 6.389], [6.863, 2.815, 7.455], [6.474, 6.767, 11.418], [9.39, 2.082, 11.538], [6.999, 1.465, 12.561], [6.457, 7.392, 9.936], [1.737, 2.535, 6.056], [1.404, 1.349, 7.132], [3.181, 6.99, 6.635], [0.653, 6.337, 9.883], [0.522, 5.616, 8.464], [4.098, 9.515, 7.256], [10.156, 9.604, 11.685], [2.968, 7.294, 13.115], [2.936, 9.624, 8.408], [5.341, 8.984, 8.145], [10.031, 4.957, 6.086], [0.801, 0.265, 11.729], [1.696, 6.51, 6.234], [0.443, 1.76, 11.148], [3.633, 8.299, 10.638], [3.668, 4.301, 10.842], [3.284, 7.019, 8.27], [5.412, 4.876, 8.141], [6.033, 2.244, 13.592], [0.618, 1.674, 9.563], [6.174, 5.18, 11.297], [1.871, 3.975, 6.824], [1.398, 2.962, 11.553], [6.883, 3.196, 5.86], [2.279, 4.31, 11.653], [2.261, 3.169, 14.326], [3.531, 8.483, 6.133], [3.316, 3.408, 15.555], [0.426, 2.668, 5.1], [3.927, 8.23, 12.228], [5.512, 3.273, 8.255], [0.095, 1.511, 8.087], [9.694, 6.376, 10.571], [7.869, 7.089, 12.148], [1.522, 5.555, 10.991], [9.927, 5.909, 13.342], [6.562, 4.777, 5.73], [3.999, 9.741, 12.83], [8.835, 10.189, 12.41], [8.68, 10.056, 9.14], [9.449, 0.382, 7.99], [4.343, 6.039, 6.055], [8.344, 2.953, 5.252], [8.184, 0.97, 11.651], [5.63, 2.97, 9.847], [5.385, 7.483, 12.388], [0.892, 5.282, 6.926], [4.426, 1.811, 6.013], [4.299, 2.592, 7.436], [5.72, 2.302, 5.165], [6.787, 2.528, 24.508], [-0.071, 3.685, 20.762], [1.534, 1.384, 24.928], [-0.146, 9.008, 20.841], [3.286, 2.534, 24.508], [5.019, 10.249, 21.218], [8.333, 0.962, 18.74], [1.531, 6.638, 24.936], [-0.217, 3.788, 22.929], [8.534, 9.077, 24.877], [1.286, 8.842, 16.889], [7.036, 6.257, 14.852], [3.415, 3.655, 20.675], [5.038, 1.384, 24.931], [3.116, 10.497, 19.269], [5.166, 5.093, 16.884], [9.823, 2.06, 19.754], [6.625, 3.693, 20.85], [7.305, 2.066, 17.529], [-0.219, 6.313, 23.121], [3.281, 7.788, 24.505], [1.276, 1.082, 19.354], [8.534, 10.445, 23.399], [3.638, 9.436, 17.299], [6.696, 8.886, 20.758], [6.834, 4.812, 19.244], [8.611, 5.944, 19.013], [1.449, 2.303, 17.876], [8.531, 6.636, 24.938], [-0.217, 2.53, 24.508], [5.035, 10.449, 23.402], [9.142, 7.732, 17.778], [5.033, 6.64, 24.935], [1.447, 10.312, 21.25], [6.82, 10.135, 19.212], [4.399, 2.853, 18.864], [6.786, 1.062, 23.11], [5.033, 3.826, 24.882], [8.535, 3.822, 24.891], [1.533, 10.451, 23.399], [1.53, 9.079, 24.871], [-0.217, 9.039, 22.918], [6.784, 7.785, 24.508], [-0.217, 1.066, 23.113], [8.533, 5.195, 23.416], [6.793, 3.785, 22.929], [5.03, 9.08, 24.877], [3.877, 8.915, 15.308], [3.284, 9.04, 22.919], [4.892, 7.831, 20.668], [1.474, 6.452, 19.858], [9.72, 8.469, 15.231], [1.712, 2.526, 20.71], [5.222, 1.064, 19.608], [9.082, 10.563, 16.973], [6.788, 9.034, 22.921], [3.283, 6.312, 23.122], [5.003, 7.885, 17.335], [3.287, 1.066, 23.115], [5.034, 5.2, 23.413], [1.536, 3.825, 24.883], [4.967, 4.998, 21.185], [8.605, 4.652, 21.121], [0.186, 5.792, 15.981], [-0.218, 7.787, 24.505], [4.886, 2.414, 21.219], [3.227, 8.995, 20.75], [8.532, 1.379, 24.929], [7.25, 7.312, 19.703], [6.786, 6.312, 23.121], [1.531, 5.198, 23.412], [3.286, 3.788, 22.926], [2.548, 1.712, 13.652], [6.821, 3.212, 14.652], [8.544, 9.83, 21.261], [3.077, 10.537, 14.336], [-0.443, 7.196, 20.049], [5.105, 1.321, 14.542], [0.094, 4.905, 19.111], [2.508, 4.41, 13.257], [1.666, 4.35, 16.994], [1.652, 7.789, 21.295], [9.958, 9.003, 16.884], [2.825, 7.847, 19.012], [4.936, 10.951, 17.599], [7.094, 1.932, 20.129], [2.865, 0.498, 16.059], [4.943, 6.7, 15.298], [1.24, 7.262, 14.623], [2.766, 6.209, 15.876], [5.353, 2.641, 16.615], [8.437, 5.115, 17.251], [1.551, 5.009, 21.312], [1.599, 9.678, 14.076], [8.649, 4.885, 15.153], [-0.111, 10.053, 19.084], [2.923, 5.096, 19.115], [5.056, 6.261, 18.928]]}, "run_times": ["melt and quench of 2 cells with the learned potential PET-MAD, 64 runs (170 atoms): 2,316 to 6,025 s each on 4 vCPUs (AMD EPYC, Intel Xeon).", "r²SCAN relaxation, 127 runs (170 atoms): 137 to 1,621 s each on 16 vCPUs (AMD EPYC, Intel Xeon).", "HSE06 single point, 4 runs (170 atoms): 528 to 2,302 s each on 16 vCPUs (AMD EPYC, Intel Xeon)."]}